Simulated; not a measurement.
{"formula": "K3ScSi2O7", "space_group": "P6_3/mmc", "property": "Seebeck coefficient against doping and temperature", "of": {"carriers": "holes"}, "method": {"name": "Boltzmann equation at a constant relaxation time, on HSE06's bands with spin–orbit coupling, as our own script fitted them to its levels and r²SCAN's", "program": "The DFT code and BoltzTraP2 26.3.1", "known_error": "In our only tests with gaps over 1 eV in r²SCAN, on three oxides and TiCoSb, whose gaps reach 2.2 eV, it fell short of all 14 measured coefficients, typically by a third. Our checks add no k-points between the lines that a note describes, so a value can occasionally be off by several times what they show, above all where many bands cross near an edge, as in a supercell."}, "notes": ["Each mass is that of one parabolic band with as many holes and the same conductivity or Seebeck coefficient.", "While one sign of carrier conducts, the coefficient depends on how the relaxation time changes with energy, and not on its length. The second set of values has scattering in proportion to the density of states, which in doped crystals missed measurements by more, nearly always falling short, and sometimes had the wrong sign.", "Doping only moves the Fermi level in the static crystal's bands, which is crude at 10²¹ per cm³. Phonon drag and polarons are left out, and whether the crystal can be so doped or so heated isn't calculated.", "The remaining notes are on the crystal's structure and ground state.", "The gap in r²SCAN is typically 20 to 30% too narrow, by our tests."], "caution": "Some of these results are doubtful; see the notes after them.", "values": {"net_doping_per_cm3": [1e+18, 1e+19, 1e+20, 1e+21], "seebeck_coefficient_microvolt_per_K": {"300 K": [618, 419, 221, 57], "600 K": [696, 497, 301, 131], "900 K": [761, 563, 366, 186]}, "seebeck_coefficient_with_scattering_by_density_of_states_microvolt_per_K": {"300 K": [604, 406, 207, 12], "600 K": [654, 456, 257, 59], "900 K": [697, 498, 300, 107]}, "seebeck_coefficient_by_axis_microvolt_per_K": {"a": {"300 K": [617, 419, 221, 52], "600 K": [689, 491, 294, 119], "900 K": [749, 550, 354, 172]}, "c": {"300 K": [null, null, null, null], "600 K": [null, null, null, null], "900 K": [null, null, null, null]}}, "conductivity_over_relaxation_time_1e18_per_ohm_m_s": {"300 K": [0.015, 0.15, 1.5, 11], "600 K": [0.012, 0.12, 1.2, 9.6], "900 K": [0.0094, 0.094, 0.93, 8.0]}, "conductivity_over_relaxation_time_by_axis_1e18_per_ohm_m_s": {"a": {"300 K": [0.022, 0.22, 2.2, 17], "600 K": [0.018, 0.18, 1.7, 14], "900 K": [0.013, 0.13, 1.3, 11]}, "c": {"300 K": [null, null, null, null], "600 K": [null, null, null, null], "900 K": [null, null, null, null]}}, "fermi_level_below_the_valence_band_top_eV": {"300 K": [-0.13, -0.07, -0.01, 0.12], "600 K": [-0.31, -0.19, -0.07, 0.09], "900 K": [-0.52, -0.34, -0.16, 0.04]}, "conductivity_mass_in_electron_masses": {"300 K": [1.9, 1.9, 1.9, 2.5], "600 K": [2.3, 2.3, 2.4, 2.9], "900 K": [3.0, 3.0, 3.0, 3.5]}, "seebeck_mass_in_electron_masses": {"300 K": [2.6, 2.6, 2.5, 1.9], "600 K": [2.4, 2.4, 2.4, 2.5], "900 K": [2.6, 2.6, 2.7, 2.8]}, "highest_power_factor_over_relaxation_time_1e10_W_per_m_K2_s": {"300 K": 7.7, "600 K": 16, "900 K": 28}, "doping_at_that_power_factor_per_cm3": {"300 K": 2e+20, "600 K": 9e+20, "900 K": 1e+21}, "seebeck_coefficient_at_that_power_factor_microvolt_per_K": {"300 K": 173, "600 K": 139, "900 K": 186}, "gap_of_these_bands_eV": 5.25}, "structure": {"cell": {"a": 5.617, "c": 13.713}, "sites": [["K", "2b", 0, 0, 0.25], ["K", "4f", "1/3", "2/3", 0.5914], ["Sc", "2a", 0, 0, 0], ["Si", "4f", "1/3", "2/3", 0.1292], ["O", "2c", "1/3", "2/3", 0.25], ["O", "12k", 0.175, 0.35, 0.0922]], "relaxed_in": "r²SCAN", "starting_structure": "a measured one from the Crystallography Open Database"}, "ground_state": {"method": "r²SCAN", "program": "dft", "energy_above_hull_meV_per_atom": 0, "magnetic_order": "none"}, "notes_on_the_results": {"notes": ["The bands are r²SCAN's, corrected by a fit to HSE06's own levels at 36 k-points. Near the edges the fit misses a point that is left out of it by about 7 meV, on average.", "The bands have a gap of 5.25 eV, against a gap of 4.20 eV in r²SCAN with spin–orbit coupling.", "The sums count the calculated bands' states within 1.2 eV of the band edges, with BoltzTraP2's limit on the Fermi function's argument (fd._FD_XMAX) set to 60. For the second set, our script finds the mean squared velocity at each energy in bins of 0.005 meV, on up to eight randomly shifted k-meshes.", "BoltzTraP2 interpolated the bands from 91 k-points that symmetry leaves distinct, and misses further points near the edges by about 2 meV. The crystal's lattice planes lie up to 13.7 Å apart, so each k-point near a band edge was put on a line of 12 across the zone, at right angles to those planes. As a check, the sums were repeated with lines of half as many, and with a Fourier series that is smoother from one line to the next, each time with other random shifts. That changes the given tables of Seebeck coefficients and conductivities by 5% or less, with a coefficient's size taken as at least 86 μV/K and at most 500. Any that it changes by over 5%, or doesn't give, is null, as is an axis's coefficient wherever its conductivity is. So is any mass or power factor that rests on one, or itself changes by over 10%, or whose best doping isn't settled. The values along an axis are null wherever it conducts under 2% as well as the best, since the fit's errors of a few meV can exceed the bands' own dispersion along it.", "The values without an axis are for grains of all orientations side by side. It can conduct under 5% as well along c as it does at best, so the coefficient there is of little use.", "The highest power factor is sought among the dopings of 10¹⁷ to 10²¹ per cm³ that give the coefficient the carriers' own sign, and leave the Fermi level within 0.5 eV of the gap. At 900 K it is still rising at one of those limits."]}, "run_times": {"this_property": ["r²SCAN+SOC single point with band energies, 4 runs (26 atoms, 32 k-points): from 8 s (bands at 6 k-points) to 51 s (bands at 37 k-points) on 16 vCPUs, summing to 1.7 min.", "Gaussian-process model of a hybrid's correction to the bands, 3 runs: 1 s each on 4 vCPUs (AMD EPYC), summing to 3 s.", "HSE06+SOC single point with band energies, 5 runs (26 atoms, 18 k-points, bands at 6 k-points, light settings): 2.3 to 3.3 min each on 32 vCPUs (Intel Xeon), summing to 13 min.", "r²SCAN+SOC single point with band energies (26 atoms, 32 k-points, bands at 65 k-points): 55 s on 16 vCPUs (Intel Xeon).", "BoltzTraP2, band interpolation and Boltzmann transport, 3 runs (26 atoms, 14 bands): from 20 s to 26 s (both of those: 91 irreducible k-points) on 4 vCPUs (AMD EPYC), summing to 68 s.", "Together these used 7.9 vCPU-hours."]}}